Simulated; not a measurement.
{"formula": "Cs3CeTh2Se6", "space_group": "C2/m", "property": "relaxed structure and formation energy", "method": {"name": "r²SCAN+rVV10", "program": "our DFT code", "known_error": "On compounds with a large volume per atom in our tests, it missed measured formation enthalpies by 0.06 eV per atom and volumes by 1.7% on average. Its competing phases and elements may have used any of our builds. Put on one zero, their energies agreed within 0.13 meV per atom in nine of ten, but about one magnetic run in fifty ended in another state."}, "notes": ["A learned potential took the relaxation's first steps, and DFT finished it. No distortion of lower symmetry was looked for, except any that an order of spins or orbitals brings, so the crystal may be unstable against one.", "The values with spin–orbit coupling rest on a further run, with no atom moved and the spins started along c. All the others leave it out. In our tests on ThN and ThTe, the coupling raised the formation energy by 0.01 eV per atom in our DFT code, but by 0.06 and 0.03 in VASP.", "The hull is built from a list of measured and predicted phases of these elements, in the same method. Most of those were relaxed by a learned potential and then loosely by DFT, which in a few left the potential's cell as it was.", "In our tests the cohesive energies of Th to Cm missed by up to 1 eV per atom.", "The states at the Fermi level are averaged over about 0.1 eV.", "A label such as Cs1 counts that element's sites, in the structure's order.", "The formation energy is relative to bcc Cs, fcc Ce, fcc Th and trigonal Se.", "Our list of phases has no other structure of this formula, so none was compared.", "r²SCAN leaves the 4f electron of trivalent Ce at the Fermi level, which can make an insulator a metal. A partly filled 4f shell has several states in r²SCAN, and a calculation can end in one that is up to 0.1 eV per atom above the lowest.", "Thorium has no stable isotope, so this crystal is radioactive.", "r²SCAN+rVV10 can give a metal moments that are too large, or that the real one lacks, and can choose the wrong order.", "The moment on Ce is the spin alone, without the orbital moment, which opposes the spin and is usually larger."], "caution": "Some of these results are doubtful; see the notes after them.", "structure": {"cell": {"a": 7.467, "b": 12.934, "c": 8.759, "beta": 106.52}, "sites": [["Cs", "2a", 0, 0, 0], ["Cs", "4g", 0, 0.3354, 0], ["Ce", "2d", 0, 0.5, 0.5], ["Th", "4h", 0, 0.167, 0.5], ["Se", "4i", 0.2245, 0, 0.695], ["Se", "8j", 0.2357, 0.3299, 0.6963]], "relaxed_in": "r²SCAN+rVV10", "before_relaxation": {"source": "a calculated one from the Alexandria database", "space_group": "C2/m", "cell": {"a": 7.532, "b": 13.045, "c": 8.846, "beta": 106.49}, "sites": [["Cs", "2a", 0, 0, 0], ["Cs", "4g", 0, 0.3342, 0], ["Ce", "2d", 0, 0.5, 0.5], ["Th", "4h", 0, 0.1668, 0.5], ["Se", "4i", 0.2252, 0, 0.693], ["Se", "8j", 0.234, 0.3305, 0.6934]]}}, "values": {"formation_energy_eV_per_atom": -1.859, "energy_above_hull_meV_per_atom": 22, "cohesive_energy_eV_per_atom": 4.82, "band_gap_eV": 0.0, "states_at_fermi_level_per_eV_per_atom": 0.72, "unenhanced_sommerfeld_coefficient_mJ_per_K2_per_mol_of_atoms": 1.71, "density_g_per_cm3": 6.05, "volume_Å3_per_atom": 33.79, "magnetic_order": "ferromagnetic", "kind_of_order_is_decided_in_this_method": false, "net_moment_μB_per_formula_unit": 1.72, "formation_energy_with_spin_orbit_eV_per_atom": -1.858, "band_gap_with_spin_orbit_eV": 0.0, "states_at_fermi_level_with_spin_orbit_per_eV_per_atom": 0.69, "dimensions_of_bonding": 3, "is_polar": false, "nearest_neighbours_Å": {"Th–Se": 2.96, "Ce–Se": 3.02, "Cs–Se": 3.53}, "neighbours": {"Cs1": "6 Se (2 at 3.53 and 4 at 3.58 Å)", "Cs2": "6 Se (2 at 3.54, 2 at 3.57 and 2 at 3.58 Å)", "Ce": "6 Se (2 at 3.02 and 4 at 3.03 Å) [CeSe₆ octahedron, angles 87 to 93°]", "Th": "6 Se at 2.96 Å [ThSe₆ octahedron]", "Se1": "2 Th at 2.96 Å, 1 Ce at 3.02 Å and 3 Cs (1 at 3.53 and 2 at 3.57 Å)", "Se2": "2 Th at 2.96 Å, 1 Ce at 3.03 Å and 3 Cs (1 at 3.54 and 2 at 3.58 Å)"}, "lowest_mixture_of_other_formulas": [{"formula": "Cs2ThSe3", "space_group": "C2/m", "share_of_atoms": 0.4, "formation_energy_eV_per_atom": -1.822, "structure_is_from": "Alexandria"}, {"formula": "CsCeSe2", "space_group": "R-3m", "share_of_atoms": 0.333, "formation_energy_eV_per_atom": -2.023, "structure_is_by_analogy": true}, {"formula": "CsTh3Se4", "space_group": "P6_3/mmc", "share_of_atoms": 0.267, "formation_energy_eV_per_atom": -1.79, "structure_is_by_analogy": true}], "energy_above_that_mixture_meV_per_atom": 22}, "notes_on_the_results": {"notes": ["Through its 6 Se, Ce shares edges with 6 Th. Through its 6 Se, Th shares edges with 3 Ce and 3 Th. That count leaves out Cs.", "The magnetic order is undecided, since the lowest states are too close to rank with confidence.", "The magnetic order is in doubt, since the runs that ranked the orders may have filled the orbitals differently."]}, "run_times": {"relaxation_and_ground_state": ["The learned potential PET-MAD, first guess at the structure, which DFT may not use (12 atoms): 9 s on 4 vCPUs (AMD EPYC).", "Our DFT code, r²SCAN+rVV10 single point (12 atoms, 3×3×3 k-mesh, spin-polarised): 5.4 min on 4 vCPUs (Intel Xeon).", "Our DFT code, r²SCAN+rVV10 single point, 8 runs (spin-polarised): from 1.9 min (24 atoms, 72 k-points, light settings) to 20 min (12 atoms, 245 k-points) on 16 vCPUs (Intel Xeon), summing to 48 min.", "Our DFT code, r²SCAN+rVV10 single point, 2 runs (24 atoms, 147 k-points, spin-polarised): 3.2 to 17 min each on 32 vCPUs (Intel Xeon).", "Our DFT code, r²SCAN+rVV10 relaxation (12 atoms, 100 k-points, spin-polarised, 6 steps): 6.6 min on 16 vCPUs (Intel Xeon).", "Our DFT code, r²SCAN+rVV10 single point, 3 runs (light settings): from 11 s (12 atoms, 108 k-points) to 2.6 min (24 atoms, 72 k-points, spin-polarised) on 16 vCPUs (Intel Xeon), summing to 5.4 min.", "Our DFT code, r²SCAN+rVV10 single point with band energies, 2 runs (12 atoms, 245 k-points, bands at 196 k-points, spin-polarised): 11 to 23 min each on 16 vCPUs.", "Our DFT code, r²SCAN+rVV10 single point with density of states (12 atoms, 48 k-points, 384-point k-mesh for the density of states, spin-polarised): 6.1 min on 16 vCPUs (Intel Xeon).", "Our DFT code, r²SCAN+rVV10+SOC single point with density of states (12 atoms, 48 k-points, 384-point k-mesh for the density of states): 26 min on 16 vCPUs (Intel Xeon).", "Together these used 45 vCPU-hours."]}}